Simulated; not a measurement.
{"formula": "Sc2(CO3)3", "space_group": "I2_13", "property": "dielectric response", "method": {"name": "r²SCAN perturbation theory, at 0 K", "program": "dft"}, "notes": ["The indices and the reflectance, at normal incidence, hold well below the gap and above the vibrations, and the polarisability is by Clausius and Mossotti's relation.", "Tensors have x along a and y in the plane of a and b, and a Born tensor is that of the atom at its site's listed position, with a row for each direction of the field. An element's sites are numbered in the structure's order.", "The listed frequencies are harmonic, at Γ and transverse, with each degenerate set given once, and a negative one is imaginary. Stability away from Γ wasn't calculated.", "The remaining notes are on the crystal's structure and ground state.", "The gap in r²SCAN is typically 20 to 30% too narrow, by our tests."], "structure": {"cell": {"a": 8.806}, "sites": [["Sc", "8a", 0.0421, 0.0421, 0.0421], ["C", "12b", 0.3556, 0, 0.25], ["O", "12b", 0.498, 0, 0.25], ["O", "24c", 0.0173, 0.1249, 0.2824]], "relaxed_in": "r²SCAN", "starting_structure": "a guess, made by putting other elements into another crystal's structure, and relaxing or resizing it with learned potentials"}, "values": {"static_permittivity": null, "electronic_permittivity": 3.03, "ionic_permittivity": null, "refractive_index": 1.74, "principal_refractive_indices": [1.741, 1.741, 1.741], "birefringence": 0.0, "reflectance_below_the_gap": 0.073, "electronic_polarisability_Å3_per_formula_unit": 16.5, "static_permittivity_tensor": null, "electronic_permittivity_tensor": [[3.03, 0, 0], [0, 3.03, 0], [0, 0, 3.03]], "born_charges_e": [{"site": "Sc", "mean": 3.89, "tensor": [[3.89, -0.18, -0.29], [-0.29, 3.89, -0.18], [-0.18, -0.29, 3.89]]}, {"site": "C", "mean": 2.22, "tensor": [[2.48, 0, 0], [0, 0.5, -0.6], [0, -0.41, 3.69]]}, {"site": "O1", "mean": -1.42, "tensor": [[-1.83, 0, 0], [0, -0.53, 0.28], [0, 0.2, -1.89]]}, {"site": "O2", "mean": -1.7, "tensor": [[-0.63, 0.4, 0.13], [0.25, -2.62, -0.44], [0.09, -0.5, -1.85]]}], "infrared_active_frequencies_cm-1": [-136, -108, 72, 146, 160, 186, 220, 238, 259, 298, 395, 449, 746, 760, 783, 808, 816, 1116, 1448, 1514, 1580], "permittivity_that_each_adds": null, "other_optical_frequencies_cm-1": [100, 178, 218, 244, 245, 366, 762, 769, 1158, 1159, 1578, 1631], "highest_polar_longitudinal_frequency_cm-1": 1616}, "ground_state": {"method": "r²SCAN", "program": "dft", "energy_above_hull_meV_per_atom": 0, "magnetic_order": "none"}, "notes_on_the_results": {"notes": ["The static permittivity is too unsure to count as a result. A vibration at Γ is imaginary, at 136i cm⁻¹, so in r²SCAN the crystal would distort, unless zero-point motion or heat holds it. The ions' response holds only at a minimum. Moving the atoms along the vibration at 136i cm⁻¹ would lower the space group to R3 or C2, or further, depending on how its components are combined. From the electrons and the real vibrations alone, the static permittivity would be 7.36. That leaves out a polar vibration that came out imaginary or at zero, so a real crystal's value may be far higher for a field along that vibration's dipole.", "The lowest optical vibration's kinetic energy is 82% O and 13% Sc, and the highest one's 69% C and 30% O.", "By site, the lowest vibration's kinetic energy is 60% O1, 22% O2 and 13% Sc."], "on_the_method": {"known_error": "In our tests against measurements, in r²SCAN, electronic permittivities under 5, in transition metals' compounds, were typically 10% off (4 crystals)."}}, "run_times": {"this_property": ["r²SCAN DFPT Γ-point phonons, permittivity and Born charges with their ground state (28 atoms, 3×3×3 k-mesh, further k-points of its own for the field's response): 47 s on 16 vCPUs (AMD EPYC)."]}}